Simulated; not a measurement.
{"formula": "K2NaZn2H5C4O14", "space_group": "P2_1/c", "property": "band gap", "method": {"name": "HSE06, without phonons or spin–orbit coupling, but for the values that name the coupling", "program": "dft"}, "values": {"band_gap_eV": 6.4, "gap_type": "direct", "valence_top_at": "Γ", "conduction_bottom_at": "Γ", "least_direct_gap_eV": 6.4, "band_gap_with_spin_orbit_eV": 6.4}, "structure": {"cell": {"a": 5.139, "b": 10.779, "c": 11.408, "beta": 113.76}, "sites": [["K", "4e", 0.0375, 0.1636, 0.5757], ["Na", "2a", 0, 0, 0], ["Zn", "4e", 0.3288, 0.6066, 0.2949], ["H", "2d", 0.5, 0, 0.5], ["H", "4e", 0.0572, 0.6938, 0.6819], ["H", "4e", 0.3804, 0.6616, 0.7301], ["C", "4e", 0.2873, 0.0769, 0.3197], ["C", "4e", 0.4244, 0.1286, 0.933], ["O", "4e", 0.0596, 0.065, 0.3383], ["O", "4e", 0.2093, 0.1705, 0.9482], ["O", "4e", 0.2445, 0.7064, 0.7569], ["O", "4e", 0.2864, 0.1164, 0.2138], ["O", "4e", 0.3317, 0.6209, 0.4705], ["O", "4e", 0.4048, 0.0907, 0.8221], ["O", "4e", 0.4691, 0.5477, 0.0892]], "relaxed_in": "r²SCAN+rVV10", "starting_structure": "a measured one from the Crystallography Open Database"}, "ground_state": {"method": "r²SCAN+rVV10", "program": "dft", "energy_above_hull_meV_per_atom": 0, "band_gap_eV": 5.0, "magnetic_order": "none"}, "notes_on_the_results": {"notes": ["Spin–orbit coupling doesn't change the gap in r²SCAN on this structure, and so is taken not to change HSE06's."], "on_the_method": {"known_error": "In our tests on 19 crystals other than halides to which it gave over 6 eV, HSE06 missed the measured gap, mostly an edge of absorption, by 0.65 eV on average, and was usually too narrow."}}, "run_times": {"this_property": ["HSE06 single point with band energies (56 atoms, 12 k-points, bands at 6 k-points): 43 s on 16 vCPUs (AMD EPYC).", "r²SCAN single point, 2 runs (56 atoms): 10 s (20 k-points) and 18 s (72 k-points) on 16 vCPUs (AMD EPYC).", "r²SCAN single point with band energies, 2 runs (56 atoms, 20 k-points): 11 s (bands at 5 k-points) and 23 s (bands at 54 k-points) on 16 vCPUs (AMD EPYC).", "r²SCAN+SOC single point with band energies (56 atoms, 20 k-points, with a search for the band edges over many further k-points): 49 s on 16 vCPUs (AMD EPYC).", "Together these used 41 vCPU-minutes.", "Of these, the runs added for a study of the band edges with spin–orbit coupling (methods run: r²SCAN, r²SCAN+SOC) used 30 vCPU-minutes.", "A calculation may also rest on runs that weren't added for it."]}}